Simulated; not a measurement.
{"formula": "In6MoO12", "space_group": "R-3", "property": "surface energy and band edges", "of": {"face": "(1 0 -1 1)", "termination": "InO2, with In at 0.50 Å beneath it as cut"}, "method": {"name": "r²SCAN on a slab, with HSE06 for the band edges that are marked so", "program": "dft", "known_error": "In our tests on ten faces, ionisation energies were on average 0.4 eV off in HSE06 and 0.8 in r²SCAN, and up to 1.1 and 1.7 too low (MgO), and seven faces' affinities 0.3 and 0.4 eV off on average, and up to 0.9 and 1.2; the surface energy is untested."}, "notes": ["The band edges are the crystal's own, and leave out the face's states in the gap.", "The cut breaks 20.8 In–O (2.21 to 2.25 Å) bonds per nm², for the two new faces together.", "The slab is bare and stoichiometric. A learned potential (PET-OMat) chose its cut and starting positions, from which r²SCAN relaxed it, with its middle held. A reconstruction may have been missed.", "The remaining notes are on the crystal's structure and ground state.", "The gap in r²SCAN is typically 20 to 30% too narrow, by our tests."], "values": {"surface_energy_J_per_m2": 1.18, "ionisation_energy_eV": 7.13, "electron_affinity_eV": 4.41, "ionisation_energy_hse06_eV": 7.88, "electron_affinity_hse06_eV": 4.21, "gap_at_face_eV": 2.24, "filled_surface_states_above_valence_top_eV": 0.48, "tensile_surface_stress_averaged_over_directions_N_per_m": -1.2, "outer_atoms_move_out_from_slab_middle_A": {"In": -0.22, "O": {"least": -0.05, "greatest": 0.06}}}, "structure": {"cell": {"a": 9.508, "c": 8.951}, "sites": [["In", "18f", 0.0336, 0.2497, 0.6445], ["Mo", "3a", 0, 0, 0], ["O", "18f", 0.0172, 0.1768, 0.8814], ["O", "18f", 0.0195, 0.2187, 0.3946]], "relaxed_in": "r²SCAN", "starting_structure": "a calculated one from the Alexandria database", "slab": {"atoms": 57, "thickness_A": 18.2, "surface_cell": {"a": 6.25, "b": 6.25, "gamma": 99.1}}}, "ground_state": {"method": "r²SCAN", "program": "dft", "energy_above_hull_meV_per_atom": 32, "magnetic_order": "none"}, "run_times": {"this_property": ["The learned potential PET-OMat, first guess at the structure, which DFT may not use (19 atoms): 14 s on 4 vCPUs (AMD EPYC).", "The learned potential PET-OMat, screening and relaxations of candidate slabs, 3 runs (at most 128 atoms): from 2.5 min (1 face) to 6.2 min (14 faces) on 16 vCPUs (AMD EPYC), summing to 12 min.", "r²SCAN relaxation in a fixed cell, 6 runs (cell with vacuum): from 14 s (38 atoms, 9 k-points, 5 steps) to 77 s (95 atoms, 6 k-points, 8 steps) on 16 vCPUs (AMD EPYC), summing to 3.6 min.", "r²SCAN single point, 8 runs (cell with vacuum): from 16 s (76 atoms, 4 k-points) to 52 s (95 atoms, 12 k-points) on 16 vCPUs (AMD EPYC), summing to 3.5 min.", "r²SCAN single point, 4 runs: from 14 s (19 atoms, 4×4×4 k-mesh) to 31 s (38 atoms, 4 k-points, cell with vacuum) on 4 vCPUs (AMD EPYC), summing to 86 s.", "r²SCAN single point with band energies, 3 runs (cell with vacuum): from 49 s (114 atoms, 9 k-points, bands at 6 k-points) to 93 s (95 atoms, 12 k-points, bands at 20 k-points) on 16 vCPUs (AMD EPYC), summing to 3.3 min.", "r²SCAN single point with band energies (19 atoms, 54 k-points, bands at 1 k-point): 16 s on 4 vCPUs (AMD EPYC).", "HSE06 single point with band energies (19 atoms, 54 k-points, bands at 3 k-points): 61 s on 16 vCPUs (Intel Xeon).", "HSE06 single point, 3 runs (4 k-points, cell with vacuum): from 3.2 min (38 atoms) to 16 min (76 atoms) on 16 vCPUs (AMD EPYC), summing to 27 min.", "Together these used 14 vCPU-hours.", "These runs were for 3 cuts of its faces together."]}}